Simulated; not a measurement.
{"formula": "Rh2S3", "space_group": "Pbcn", "property": "lattice thermal conductivity", "of": {"temperature_K": 600}, "method": {"name": "the phonons' Boltzmann equation with three-phonon, four-phonon and isotope scattering, and wave-like tunnelling between branches, on forces from r²SCAN", "program": "The DFT code, phono3py 4.13 and FourPhonon 1.3, with our own scripts for the force constants", "known_error": "In our test of r²SCAN near 300 K on 44 crystals that are bonded in three dimensions, it lay typically 13% above single crystals' measured values and 50% above polycrystals', and one in ten was off by a factor of 2."}, "notes": ["The conductivity is a mean over directions, for the perfect lattice as it is at 0 K, whether or not that survives to this temperature.", "The force constants were fitted to the forces in 70 randomly displaced supercells, with Born charges found by perturbation theory with r²SCAN.", "The strongest bonds set the cubic forces' share, which says little of a loosely held atom.", "The carriers' medians are weighted by the heat that each mode carries, and that of the free path needn't be the product of the other two. These medians follow whichever modes still carry the heat, so more scattering can raise them.", "Branches are counted from the lowest at each wavevector.", "The phonons' mesh has 315 wavevectors, and a listed mode's share of the heat is that of all its equivalent wavevectors together. The modes nearest Γ also stand for the longer waves that the mesh misses, so their shares, and those of the lowest frequencies, depend on the mesh.", "Tunnelling between branches is in the conductivity, and is left out of the shares of the heat and of the medians.", "An element's sites are numbered in the order in which the structure lists them.", "Wavevectors q are in the reciprocal axes of the conventional cell."], "caution": "The crystal's structure or ground state is in some doubt; see the notes after the results.", "values": {"conductivity_W_per_m_K": 9.9, "conductivity_by_axis_W_per_m_K": {"a": 8.3, "b": 11, "c": 10}, "isotopically_pure_conductivity_W_per_m_K": 9.9, "conductivity_in_100_nm_grains_W_per_m_K": 6.3, "conductivity_by_axis_within_one_100_nm_grain_W_per_m_K": {"a": 5.2, "b": 6.9, "c": 6.8}, "frequency_below_which_heat_is_carried_in_100_nm_grains_cm-1": {"50%": 98, "90%": 164}, "percent_of_heat_by_the_lowest_three_branches_in_100_nm_grains": 65, "lattice_thermal_diffusivity_mm2_per_s": 3.9, "isochoric_heat_capacity_MJ_per_m3_K": 2.53, "heat_carriers": {"median_free_path_nm": 48, "median_speed_km_per_s": 3.5, "median_lifetime_ps": 12, "percent_of_heat_capacity_that_carries_half_the_heat": 1.3}, "frequency_below_which_heat_is_carried_cm-1": {"50%": 84, "90%": 139}, "percent_of_heat_by_frequency_cm-1": {"0 to 40": 11, "40 to 60": 16, "60 to 80": 21, "80 to 100": 15, "100 to 120": 19, "120 to 140": 9, "140 to 160": 3, "160 to 180": 3, "over 180": 4}, "percent_of_heat_by_branch": {"1": 27, "2": 21, "3": 27, "4": 6, "5": 7, "6": 2, "7 to 60": 11}, "modes_that_carry_the_most_heat": [{"branch": 3, "at": "q = (0, 1/9, 0)", "equivalent_wavevectors": 2, "frequency_cm-1": 41, "speed_km_per_s": 6.5, "lifetime_ps": 45, "percent_of_heat": 2.4}, {"branch": 3, "at": "q = (1/5, 1/9, 0)", "equivalent_wavevectors": 4, "frequency_cm-1": 63, "speed_km_per_s": 6.0, "lifetime_ps": 24, "percent_of_heat": 2.4}, {"branch": 3, "at": "q = (1/5, 1/9, 1/7)", "equivalent_wavevectors": 8, "frequency_cm-1": 80, "speed_km_per_s": 5.8, "lifetime_ps": 14, "percent_of_heat": 2.3}, {"branch": 3, "at": "q = (0, 0, 1/7)", "equivalent_wavevectors": 2, "frequency_cm-1": 50, "speed_km_per_s": 6.3, "lifetime_ps": 31, "percent_of_heat": 2.1}, {"branch": 1, "at": "q = (1/5, 1/9, 1/7)", "equivalent_wavevectors": 8, "frequency_cm-1": 43, "speed_km_per_s": 3.5, "lifetime_ps": 33, "percent_of_heat": 2.0}, {"branch": 3, "at": "q = (1/5, 0, 1/7)", "equivalent_wavevectors": 4, "frequency_cm-1": 67, "speed_km_per_s": 5.7, "lifetime_ps": 21, "percent_of_heat": 1.9}, {"branch": 1, "at": "q = (0, 1/9, 0)", "equivalent_wavevectors": 2, "frequency_cm-1": 22, "speed_km_per_s": 3.5, "lifetime_ps": 120, "percent_of_heat": 1.9}, {"branch": 2, "at": "q = (1/5, 0, 0)", "equivalent_wavevectors": 2, "frequency_cm-1": 28, "speed_km_per_s": 3.5, "lifetime_ps": 80, "percent_of_heat": 1.8}], "heat_capacity_weighted_anharmonic_linewidth_percent_of_frequency": 0.9, "cubic_forces_at_classical_thermal_displacements_percent_of_harmonic": 16, "four_phonon_percent_of_heat_carrying_phonons_scattering": 4, "tunnelling_percent_of_conductivity": 3}, "structure": {"cell": {"a": 8.514, "b": 6.005, "c": 6.163}, "sites": [["Rh", "8d", 0.1064, 0.2487, 0.0327], ["S", "4c", 0, 0.548, 0.25], ["S", "8d", 0.1515, 0.1092, 0.3935]], "relaxed_in": "r²SCAN", "starting_structure": "a measured one from the Crystallography Open Database"}, "ground_state": {"method": "r²SCAN", "program": "dft", "energy_above_hull_meV_per_atom": 0, "magnetic_order": "none"}, "notes_on_the_results": {"notes": ["The conductivity would be 4% higher without four-phonon scattering, and unchanged in the relaxation-time approximation.", "Our own correction for the longest sound waves, which phono3py's mesh samples poorly, gives 11% of the conductivity.", "The grains' walls are taken to scatter every phonon. The conductivity in grains includes 0.25 W/(m K) of tunnelling, which was calculated again with the walls' scattering added to the modes' widths. The values by axis within one grain include tunnelling.", "By the fitted force constants, the lowest optical mode at Γ is 100 cm⁻¹, moving the atoms mostly along c, with 73% of its kinetic energy on Rh and 27% on S (13% on S1 and 13% on S2); and the lowest mode of the waves that double the cell, at q = (1/2, 0, 0), is 62 cm⁻¹, moving the atoms mostly along c, with 69% of its kinetic energy on Rh and 31% on S (20% on S2 and 11% on S1). A mode can be low because its atoms are heavy, so these shares needn't show which atom is held most loosely.", "A separate calculation of its harmonic spectrum, by frozen waves, found no imaginary mode at its own wavevectors.", "The remaining notes are on the crystal's structure and ground state.", "In r²SCAN, a gap as narrow as this crystal's is often half the real one, or less."]}, "run_times": {"this_property": ["Drawing of randomly displaced supercells: 2 s on 4 vCPUs (AMD EPYC).", "r²SCAN single point, 74 runs: from 17 s (60 atoms, 18 k-points) to 3.2 min (100 atoms, 48 k-points) on 16 vCPUs (AMD EPYC), summing to 63 min.", "r²SCAN DFPT permittivity and Born charges with their ground state (20 atoms, 108 k-points, further k-points of its own for the field's response): 2.1 min on 16 vCPUs (AMD EPYC).", "phono3py and FourPhonon, phonon Boltzmann transport with three-phonon scattering and randomly sampled four-phonon processes, after a fit of force constants to given forces (20 atoms, 315 three-phonon q-points): 5.3 min on 16 vCPUs (AMD EPYC).", "Together these used 19 vCPU-hours."]}}